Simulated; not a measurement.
{"formula": "Sr2CaAlO4F", "space_group": "Fmmm", "property": "electric field gradients and quadrupole couplings", "method": {"name": "r²SCAN", "program": "dft", "known_error": "In our tests on 74 crystals, 83 quadrupole couplings of various elements lay typically 10% from the measured ones, and within 25% four times in five, though small ones can be far off."}, "notes": ["The gradients are for atoms at rest. Vzz is the tensor's principal value of largest size. A coupling is the size of eQVzz/h, for the isotope's tabulated quadrupole moment Q (Stone, IAEA, INDC(NDS)-0833, 2021). A site's number counts its element's sites in the structure's order.", "The remaining notes are on the crystal's structure and ground state.", "The gap in r²SCAN is typically 20 to 30% too narrow, by our tests."], "structure": {"cell": {"a": 9.25, "b": 9.504, "c": 10.973}, "sites": [["Sr", "8f", 0.25, 0.25, 0.25], ["Sr", "8h", 0, 0.1674, 0], ["Ca", "8g", 0.3316, 0, 0], ["Al", "8i", 0, 0, 0.2496], ["O", "16m", 0, 0.1404, 0.3543], ["O", "16n", 0.1475, 0, 0.1455], ["F", "8e", 0.25, 0.25, 0]], "relaxed_in": "r²SCAN", "starting_structure": "a calculated one from the Materials Project"}, "values": {"sites": {"Sr1": {"Vzz_1e21_V_per_m2": 4.34, "asymmetry": 0.23, "isotope": "87Sr", "quadrupole_coupling_size_MHz": 32.0, "highest_NQR_line_MHz": 5.32}, "Sr2": {"Vzz_1e21_V_per_m2": -2.07, "asymmetry": 0.0, "isotope": "87Sr", "quadrupole_coupling_size_MHz": 15.3, "highest_NQR_line_MHz": 2.55}, "Ca": {"Vzz_1e21_V_per_m2": 2.41, "asymmetry": 0.15, "isotope": "43Ca", "quadrupole_coupling_size_MHz": 2.38, "highest_NQR_line_MHz": 0.509}, "Al": {"Vzz_1e21_V_per_m2": -1.67, "asymmetry": 0.28, "Vzz_axis": "along c", "isotope": "27Al", "quadrupole_coupling_size_MHz": 5.93, "highest_NQR_line_MHz": 1.75}, "O1": {"Vzz_1e21_V_per_m2": -1.71, "asymmetry": 0.21, "isotope": "17O", "quadrupole_coupling_size_MHz": 1.06, "highest_NQR_line_MHz": 0.315}, "O2": {"Vzz_1e21_V_per_m2": -2.63, "asymmetry": 0.19, "isotope": "17O", "quadrupole_coupling_size_MHz": 1.63, "highest_NQR_line_MHz": 0.486}, "F": {"Vzz_1e21_V_per_m2": -1.47, "asymmetry": 0.37}}}, "ground_state": {"method": "r²SCAN", "program": "dft", "energy_above_hull_meV_per_atom": 15, "magnetic_order": "none"}, "notes_on_the_results": {"notes": ["By Löwdin's projections, Al's p orbital along the axis of Vzz holds 0.46 electrons, and the two across it 0.44 each on average. These counts move charge from anions to cations, so they compare only between sites with like neighbours, and to about 0.03 electron. In our tests an imbalance of under 0.2 electron followed the gradient poorly."]}, "run_times": {"this_property": ["r²SCAN single point with electric field gradients (18 atoms, 6×6×6 k-mesh): 14 s on 4 vCPUs (AMD EPYC).", "r²SCAN single point (18 atoms, 6×6×6 k-mesh): 21 s on 4 vCPUs (AMD EPYC).", "Together these used 2.3 vCPU-minutes."]}}